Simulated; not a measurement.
{"formula": "La4Zn", "space_group": "I4/mmm", "property": "orbital make-up of the electronic states", "method": {"name": "r²SCAN, with Löwdin's projections of the states", "program": "our DFT code", "known_error": "In our tests on 61 crystals, our DFT code and VASP agreed within 0.05 eV on a centre and 1 point on a share nine times in ten, but another choice of orbitals often changes a share by 10 to 60% of itself, and typically moves a centre by 0.1 eV, or by 0.3 for an early metal's d and 0.7 for a metal's p."}, "notes": ["Our DFT code projects the states on free atoms' orbitals, made orthogonal by Löwdin's method, and our own script averages over energy, so counts and shares are approximate.", "A shell's centre is the mean energy of the middle 80% of its filled states, over all its element's atoms, and its marks are the means around their 10% and 90% points. Its count includes its share of the bonds, so a formally empty shell has one too.", "In our tests against measurement (in arXiv:1505.05245 and arXiv:2007.11150), r²SCAN put the d states of Zn and Cd 1.6 to 3.2 eV too high.", "Energies are from the Fermi level, and states are counted down to −12 eV, or −17 for La 5d and Zn 3d. A shell may have gaps between its marks, so its centre is a mean and needn't be a level. Weight in a distant band can pull a mark far out, and the centre too.", "Densities of states are of both spins, and are converged to about 5%, except beside narrow peaks and in dips. Those at the Fermi level are averaged over about 0.1 eV, so beside a steep edge they take in its tail.", "The rest of the states lies in shells that aren't named, such as most elements' outer s, or in no orbital, as between the atoms. Most metals' empty p shells aren't projected on, so their neighbours' counts and shares take in part of that weight.", "The d shell of La is wide enough to take in part of the neighbours' states, so its weight in the filled states and at the Fermi level can be too high.", "The f shell of La is empty in the free atom, so its count is mixed in from other states, and its weight in the filled states and at the Fermi level depends much on the projection.", "The remaining notes are on the crystal's structure and ground state.", "r²SCAN can give a metal moments that are too large, or that the real one lacks, and can choose the wrong order."], "values": {"filled_shells": {"La 5d": {"electrons_per_atom": 2.4, "centre_eV": -0.96, "lower_mark_eV": -2.5, "upper_mark_eV": -0.2}, "La 4f": {"electrons_per_atom": 0.1, "centre_eV": -0.65, "lower_mark_eV": -1.9, "upper_mark_eV": -0.1}, "Zn 3d": {"electrons_per_atom": 9.9, "centre_eV": -7.12, "lower_mark_eV": -7.2, "upper_mark_eV": -7.1}}, "states_at_the_fermi_level_per_eV_per_atom": 0.88, "mean_states_per_eV_per_atom_in_ranges_from_the_fermi_level": {"−1.5 to 0 eV": 1.28, "−0.3 to 0 eV": 1.05, "0 to 0.3 eV": 0.76, "0 to 1.5 eV": 1.36}, "shares_at_the_fermi_level_percent": {"La 5d": 77, "La 4f": 9, "the rest": 14}, "states_at_the_fermi_level_per_eV_per_atom_of_its_element": {"La 5d": 0.85, "La 4f": 0.098, "Zn 3d": 0.014}}, "structure": {"cell": {"a": 3.829, "c": 23.003}, "sites": [["La", "4e", 0, 0, 0.1936], ["La", "4e", 0, 0, 0.4231], ["Zn", "2a", 0, 0, 0]], "relaxed_in": "r²SCAN", "starting_structure": "a calculated one from the Alexandria database"}, "ground_state": {"method": "r²SCAN", "program": "our DFT code", "energy_above_hull_meV_per_atom": 0, "magnetic_order": "ferromagnetic"}, "notes_on_the_results": {"notes": ["Within 1.5 eV of the Fermi level the density of states, per eV and atom and averaged over about 0.1 eV, is highest (2.30) at the upper end of that range. Within 1.5 eV of the Fermi level it is lowest (0.73) at +0.15 eV."]}, "run_times": {"this_property": ["Our DFT code, r²SCAN single point with density of states, 4 runs (5 atoms, 17×17×17 k-mesh for the density of states, spin-polarised): from 61 s (10×10×10 k-mesh) to 86 s (14×14×14 k-mesh) on 16 vCPUs (AMD EPYC), summing to 4.8 min."]}}